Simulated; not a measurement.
{"formula": "Ni3VSe4", "space_group": "P-43m", "property": "magnetic moments under pressure", "method": {"name": "r²SCAN, from cells of slightly less and more volume with the shape and atoms relaxed, at 0 K", "program": "dft", "known_error": "In our tests of r²SCAN on three strongly magnetic metals, the net moment's fall with pressure was within 12% of the measured one in two of them, but three times too small in YFe₂, and in 29 crystals whose d ln m/d ln V was 1 or more, another meta-GGA found no magnetic order in half, and typically differed by a factor of two in the rest."}, "notes": ["The remaining notes are on the crystal's structure and ground state.", "Without a U, r²SCAN can turn an insulating sulfide or selenide with moments into a metal, as r²SCAN did GaV₄S₈ in our tests, though most such metals had no gap in HSE06 either.", "r²SCAN can give a metal moments that are too large, or that the real one lacks, and can choose the wrong order."], "values": {"log_moment_slope_with_log_volume": 0.78, "hydrostatic_bulk_modulus_GPa": 43.4}, "structure": {"cell": {"a": 5.433}, "sites": [["Ni", "3c", 0, 0.5, 0.5], ["V", "1b", 0.5, 0.5, 0.5], ["Se", "4e", 0.251, 0.251, 0.251]], "relaxed_in": "r²SCAN", "starting_structure": "a calculated one from the Open Quantum Materials Database"}, "ground_state": {"method": "r²SCAN", "program": "dft", "energy_above_hull_meV_per_atom": 9, "magnetic_order": "ferromagnetic"}, "notes_on_the_results": {"notes": ["With 2% less and more volume (steps of 0.02 in ln V), and the shape and atoms relaxed, in the same magnetic order, the pressure changes by +0.92 and −0.82 GPa, which is a bulk modulus of 43.4 GPa.", "The integral of the spin density's size, which is 0.38 μB per atom, changes by −1.36% when squeezed and by +1.76% when stretched, so d ln m/d ln V is 0.78. The net moment changes by −0.018 and +0.021 μB per formula unit."]}, "run_times": {"this_property": ["r²SCAN relaxation in a fixed cell, 3 runs (8 atoms, 9×9×9 k-mesh, spin-polarised): from 18 s to 22 s (both of those: 3 steps) on 16 vCPUs (AMD EPYC), summing to 60 s."]}}